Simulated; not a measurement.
{"step": "C–H → bare C + H in a nearby bond", "site": "a dangling bond on C, backed by three C (a C on a Si site of the top layer)", "place": "0.9 Å into the 4H-SiC from interface 1, the Si face, (0001), of 4H-SiC under SiO₂", "stack": "SiO₂ on the polar faces of 4H-SiC (model 4)", "series": ["H that leaves one passivated site, to end in a nearby bond (at H183, a dangling bond on C, backed by three C (a C on a Si site of the top layer)) in a stack of SiO₂ on the polar faces of 4H-SiC (model 4), by the charge"], "model": "The clean cell has 280 atoms and is 11.1 × 11.1 Å in the plane. It repeats 15 Å of 4H-SiC and 11 Å of amorphous SiO₂, with no vacuum. In the plane the 4H-SiC has r²SCAN's lattice constant (a = 3.078 Å). The film is one small, fully bonded network of about 2.3 g/cm³, which stands in for the glass. Interface 1 has 11 Si–O bonds to the film, with one C adatom on a hollow between three Si (the H3 site) and one C atom on a Si site of the top plane. Interface 2 has six C–Si and three C–O bonds to the film. The cell is one of 48 networks that were annealed by switching bonds under a model of springs, with eight H atoms on chosen sorts of site. The learned potential PET-MAD relaxed the lowest, and r²SCAN chose among eight for a low energy, a clean gap, a small field in the channel and a usual density. The cell was aged until 47 anneals and pushes with PET-MAD proposed nothing that r²SCAN put 0.01 eV lower. r²SCAN then relaxed its atoms and its period. A real interface has many local structures, and this is only one.", "method": "Plane-wave PAW DFT in our DFT code, with waves that fade out about a cutoff of 510 eV and end at 561, the one k-point (¼, ¼, ¼) and 0.01 eV of Gaussian smearing. A model of springs sketched routes for this step, with its possible partners and the sides from which they meet. A learned potential followed those, and proposed 4 routes. The meta-GGA r²SCAN took a single point at each one's top, and relaxed the ends of each, with all atoms free in a fixed lattice. It ran a climbing-image nudged elastic band of five inner images on 3 of them, and the one with about the lowest top is given, with a preference for the named bonds and for low ends. The screened hybrid HSE06 then relaxed that route's ends and band again. The values in the double range-separated hybrid HISS are single points on HSE06's structures. The values in the GGA RPBE are single points on r²SCAN's structures. The periodic images of each stage's fitted dipole are removed by this study's own model of layered dielectrics. Every functional's start, top and end were solved with a search for lower electronic states. This is one step at one site of one model, and another mechanism can be lower. The energies have no vibrations, tunnelling or temperature.", "known_errors": "Against 10 measured activation energies of H₂'s reaction with dangling bonds and of the H's loss, with zero-point terms, HSE06 was 0.35 eV off on average (16% of their size). That missed our marks, but beat predicting no change between like cases. The others' mean misses were: HISS 0.36 eV (17%), r²SCAN 0.39 eV (18%). At the Si and Ge of a channel, its barriers counted from H₂ in the gas were on average 0.33 eV too low (21%), and its energies to free an H atom 0.48 eV too high (18%). Some of the measured barriers count from H₂ dissolved in the oxide, which could move that first error by 0.1 eV (6%) either way. Those are all in Si, SiGe, SiC or SiO₂, and no other material's, passivant's or step's energy was checked. In 162 cases drawn at random, a wider search from another seed found a top over 0.1 eV lower in r²SCAN for 11, by up to 1.05 eV (65% of its barrier). In 124 cases, VASP's r²SCAN barrier on the same structures differed by 0.01 eV on average (0.9%).", "notes": ["In r²SCAN another route's end, with the products placed otherwise, lies 0.14 eV under this one's, so the barrier from there is that much higher."], "conventions": "The reaction energy is the end's less the start's. Each is this route's own local minimum, with the reactants or the products side by side, and their lowest form can lie well under it. Atoms keep their numbers in the clean stack, but for added ones and the site's own H, which follow those, and z runs across the layers. Each near atom is given in one periodic image, so a bond may cross the cell's edge. An IAO charge is an atom's charge in our DFT code's intrinsic atomic orbitals.", "bonds_in_HSE06": {"broken": ["C169–H281"], "formed": ["Si172–H281", "Si173–H281"]}, "barrier_eV": {"HSE06": 4.67, "HISS": 4.95, "r²SCAN": 4.57, "RPBE": 4.36}, "reverse_barrier_eV": {"HSE06": 1.03, "HISS": 1.04, "r²SCAN": 1.04, "RPBE": 1.0}, "reaction_energy_eV": {"HSE06": 3.63, "HISS": 3.91, "r²SCAN": 3.53, "RPBE": 3.37}, "agreement_of_the_functionals": {"spread_of_the_barrier": "0.59 eV, or 13% of HSE06's barrier", "all_give_the_reaction_energy_one_sign": true}, "paths": {"HSE06": {"distance_along_it_angstrom": [0.0, 0.94, 1.85, 2.75, 3.62, 4.48, 5.38], "uncorrected_energy_eV": [0.0, 1.79, 4.67, 4.59, 4.03, 3.93, 3.64], "lengths_angstrom": {"C155–H281": [2.2, 1.61, 1.12, 1.21, 1.88, 2.14, 2.2], "C169–H281": [1.09, 1.15, 1.97, 2.2, 2.69, 3.19, 3.41], "Si172–H281": [3.18, 2.55, 2.12, 1.65, 1.45, 1.51, 1.66], "Si173–H281": [3.15, 2.43, 1.89, 2.09, 2.18, 1.91, 1.64]}}, "r²SCAN": {"distance_along_it_angstrom": [0.0, 0.91, 1.89, 2.87, 3.73, 4.55, 5.49], "uncorrected_energy_eV": [0.0, 1.66, 4.57, 4.38, 3.96, 3.83, 3.53], "lengths_angstrom": {"C155–H281": [2.21, 1.64, 1.12, 1.27, 1.9, 2.14, 2.19], "C169–H281": [1.09, 1.13, 2.0, 2.23, 2.71, 3.18, 3.4], "Si172–H281": [3.18, 2.56, 2.06, 1.59, 1.45, 1.51, 1.66], "Si173–H281": [3.15, 2.48, 1.91, 2.13, 2.18, 1.92, 1.64]}}}, "hydrogen's_vibrations_in_r²SCAN": {"moving_atoms_with_all_others_held": ["H281"], "harmonic_modes_per_cm": {"start": [1203, 1209, 2918], "top": ["212i", 788, 2676], "end": [1081, 1439, 1735]}, "zero_point_energy_to_add_eV": {"barrier": {"H": -0.116, "D": -0.082}, "reverse_barrier": {"H": -0.049, "D": -0.035}, "reaction_energy": {"H": -0.067, "D": -0.047}}}, "rates": {"about": "Estimates as (kT/h) exp(−barrier/kT), with any zero-point term above, and with no entropy or tunnelling. They are for atoms that already lie as at that end, so the supply of a reactant isn't in them. A barrier under 0.15 eV has none, nor has a path with no top between its ends, or an end that is held or that lies over a dip. The isotope ratio is from the harmonic partition functions of the modes above. An error of 0.1 eV is a factor of 18 at 125 °C, and of 6 at 400 °C.", "forward at 125 °C": {"log10_per_second": {"HSE06": -44.7, "HISS": -48.3, "r²SCAN": -43.5, "RPBE": -40.8}, "spread_in_decades": 7.5, "rate_over_that_with_D_for_every_moving_H": 2.6}, "forward at 400 °C": {"log10_per_second": {"HSE06": -20.9, "HISS": -23.0, "r²SCAN": -20.2, "RPBE": -18.6}, "spread_in_decades": 4.4, "rate_over_that_with_D_for_every_moving_H": 1.9}, "reverse at 125 °C": {"log10_per_second": {"HSE06": 0.5, "HISS": 0.4, "r²SCAN": 0.4, "RPBE": 0.9}, "spread_in_decades": 0.5, "rate_over_that_with_D_for_every_moving_H": 1.5}, "reverse at 400 °C": {"log10_per_second": {"HSE06": 5.8, "HISS": 5.7, "r²SCAN": 5.7, "RPBE": 6.0}, "spread_in_decades": 0.3, "rate_over_that_with_D_for_every_moving_H": 1.4}}, "electrons_in_HSE06": {"gap of 4H-SiC, eV": 3.13, "start": {"iao_charges": {"H281": 0.19, "C169": -0.1, "C155": -0.79, "Si173": 1.27}}, "top": {"iao_charges": {"H281": 0.33, "C169": -0.34, "C155": -0.78, "Si173": 1.3}, "localised orbitals over the valence edge of 4H-SiC": [{"eV": 2.32, "spin": "both", "filling": 1.0, "largest_shares": {"C169": 0.47}}]}, "end": {"iao_charges": {"H281": -0.22, "C169": 0.2, "C155": -0.74, "Si173": 1.21}, "localised orbitals over the valence edge of 4H-SiC": [{"eV": -0.06, "spin": "both", "filling": 1.0, "largest_shares": {"H281": 0.2, "C155": 0.07, "C161": 0.07, "C160": 0.06}}, {"eV": 2.76, "spin": "both", "filling": 0.0, "largest_shares": {"C169": 0.35, "C155": 0.07, "Si140": 0.06}}]}}, "ends_in_HSE06": {"start": [{"atom": "H281", "bonds_angstrom": {"C169": 1.092}}, {"atom": "C169", "bonds_angstrom": {"H281": 1.092, "C152": 1.638, "C153": 1.638, "C155": 1.641}, "bond_angles_degrees": [105.1, 105.3, 105.5, 113.0, 113.3, 113.6]}, {"atom": "C155", "bonds_angstrom": {"C169": 1.641, "Si173": 1.911, "Si140": 1.923, "Si172": 1.94}, "bond_angles_degrees": [103.2, 105.0, 106.6, 109.6, 115.0, 116.3]}, {"atom": "Si173", "bonds_angstrom": {"O233": 1.64, "C158": 1.854, "C155": 1.911, "C161": 1.919}, "bond_angles_degrees": [102.6, 108.4, 108.6, 110.9, 112.2, 113.6]}], "end": [{"atom": "H281", "bonds_angstrom": {"Si173": 1.64, "Si172": 1.658}, "bond_angles_degrees": [120.5]}, {"atom": "C169", "bonds_angstrom": {"C155": 1.448, "C153": 1.535, "C152": 1.537}, "bond_angles_degrees": [119.0, 119.3, 119.8]}, {"atom": "C155", "bonds_angstrom": {"C169": 1.448, "Si140": 1.953, "Si173": 1.982, "Si172": 2.034}, "bond_angles_degrees": [91.0, 102.7, 105.1, 105.3, 124.0, 125.8]}, {"atom": "Si173", "bonds_angstrom": {"H281": 1.64, "O233": 1.653, "C158": 1.931, "C161": 1.954, "C155": 1.982}}]}, "near_atoms_in_HSE06_angstrom": {"start": {"H281": [-1.56, -0.63, 0.29], "C155": [-0.02, -0.21, -1.22], "Si173": [0.49, 1.55, -0.69], "C169": [-1.55, -0.65, -0.8], "O233": [0.33, 1.67, 0.94], "Si172": [1.41, -1.36, -0.57], "O234": [1.59, -1.3, 1.06], "C153": [-2.68, 0.44, -1.27], "Si140": [0.14, -0.16, -3.13], "C152": [-1.92, -2.18, -1.23], "C158": [-0.72, 2.81, -1.32], "C161": [2.25, 2.05, -1.28], "Si170": [-2.39, 2.24, -0.71], "C160": [3.14, -0.86, -1.17], "C154": [1.02, -3.1, -1.2], "Si208": [0.28, 2.98, 1.91], "O267": [3.29, 1.13, 1.06], "Si177": [-0.71, -3.55, -0.61], "Si175": [3.54, 0.89, -0.56], "C124": [-1.54, -0.65, -3.81], "Si138": [-2.8, 0.56, -3.17], "Si143": [-0.7, 2.8, -3.18], "Si137": [-1.96, -2.34, -3.15], "Si167": [-4.46, 0.06, -0.62], "Si176": [-0.24, 4.49, -0.65], "O225": [-4.44, -0.2, 1.02], "Si166": [-3.65, -2.8, -0.71]}, "top, those over 0.1 Å from the start": {"H281": [0.0, 0.0, 0.0], "C155": [-0.09, -0.26, -1.09], "Si173": [0.51, 1.66, -0.73], "C169": [-1.63, -0.69, -0.86]}, "end, those over 0.1 Å from the start": {"H281": [1.49, 0.3, 0.05], "C155": [-0.19, -0.26, -1.26], "Si173": [0.54, 1.47, -0.61], "C169": [-1.58, -0.65, -1.12], "O233": [0.18, 1.73, 0.98], "Si172": [1.41, -1.26, -0.5], "O234": [1.67, -1.56, 1.11]}}, "other_routes_in_r²SCAN": ["Its top lies 0.04 eV under the given one's.", "Its top lies 0.04 eV over the given one's."], "run_times": ["r²SCAN relaxation in our DFT code (280 atoms): 35 s on 16 vCPUs (AMD EPYC).", "r²SCAN single point with a search for lower states in our DFT code, 4 runs (280 atoms): 129 to 415 s each on 16 vCPUs (AMD EPYC, AMD EPYC 9755, Intel Xeon, Intel Xeon 6975P-C).", "sketches of the reaction's routes from a model of springs: 3 s on 2 vCPUs (AMD EPYC).", "searches for saddles and their ends with a learned potential, and not DFT (280 atoms): 37 s on one shared H100.", "r²SCAN single point in our DFT code, 4 runs (280 atoms): 30 to 53 s each on 16 vCPUs (AMD EPYC, Intel Xeon).", "r²SCAN relaxation of a reaction's end in our DFT code, 8 runs (280 atoms): 52 to 98 s each on 16 vCPUs (AMD EPYC, Intel Xeon).", "r²SCAN elastic band in our DFT code, 3 runs (280 atoms): 706 to 2,677 s each on 16 vCPUs (AMD EPYC, Intel Xeon).", "HSE06 relaxation in our DFT code (280 atoms): 266 s on 16 vCPUs (AMD EPYC).", "HSE06 single point with a search for lower states in our DFT code (280 atoms): 32 s on one H200.", "HSE06 relaxation of a reaction's end in our DFT code, 2 runs (280 atoms): 366 to 451 s each on 16 vCPUs (Intel Xeon, Intel Xeon Platinum 8259CL).", "HSE06 elastic band in our DFT code (280 atoms): 4,242 s on 32 vCPUs (Intel Xeon).", "HSE06 single point with a search for lower states in our DFT code, 3 runs (280 atoms): 659 to 1,435 s each on 32 vCPUs (Intel Xeon).", "HISS single point with a search for lower states in our DFT code, 3 runs (280 atoms): 497 to 733 s each on 32 vCPUs (AMD EPYC, Intel Xeon).", "HISS single point with a search for lower states in our DFT code (280 atoms): 51 s on one H200.", "RPBE single point with a search for lower states in our DFT code, 4 runs (280 atoms): 58 to 229 s each on 16 vCPUs (AMD EPYC, AMD EPYC 9755, Intel Xeon).", "r²SCAN displacements of hydrogen in our DFT code, 3 runs (280 atoms): 192 to 270 s each on 16 vCPUs (AMD EPYC 9755, Intel Xeon, Intel Xeon 6975P-C)."]}